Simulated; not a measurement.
{"formula": "Ni2GaSe3", "space_group": "Cc", "property": "band gap", "method": {"name": "HSE06, without phonons or spin–orbit coupling", "program": "dft", "known_error": "In our tests on 44 magnetic insulators of 3d metals, HSE06 missed the measured gap, mostly an edge of absorption, by 0.7 eV on average, and was usually too wide."}, "notes": ["HSE06's band edges were sought on its k-mesh, at points where the ground state's bands lie at or near their edges, and where its own levels pointed to a narrower gap. So a place that symmetry doesn't fix is usually taken from those bands, and is only rough.", "HSE06 can open a false gap in a magnetic chalcogenide, pnictide or intermetallic compound of V, Cr, Fe, Co or Ni that is really a metal, or make a real gap far too wide: in one of our tests three times the measured one.", "Coordinates of k are in the reciprocal axes of the conventional cell.", "The remaining notes are on the crystal's structure and ground state.", "r²SCAN can give a metal moments that are too large, or that the real one lacks, and can choose the wrong order."], "caution": "The crystal's structure or ground state is in some doubt; see the notes after the results.", "values": {"band_gap_eV": 1.16, "gap_type": "indirect", "valence_top_at": "Γ", "conduction_bottom_at": "zone-boundary point k = (0, 1, 0.5)", "least_direct_gap_eV": 1.26, "least_direct_gap_at": "near k = (0.26, 0.63, −0.27)"}, "structure": {"cell": {"a": 6.793, "b": 11.658, "c": 6.746, "beta": 110.59}, "sites": [["Ni", "4a", 0.0227, 0.084, 0.039], ["Ni", "4a", 0, 0.2399, 0.5], ["Ga", "4a", 0.0285, 0.4141, 0.0211], ["Se", "4a", 0.3953, 0.0892, 0.1315], ["Se", "4a", 0.3744, 0.2507, 0.6271], ["Se", "4a", 0.4069, 0.418, 0.165]], "relaxed_in": "r²SCAN", "starting_structure": "a calculated one from the Open Quantum Materials Database"}, "ground_state": {"method": "r²SCAN", "program": "dft", "energy_above_hull_meV_per_atom": 86, "band_gap_eV": 0.0, "magnetic_order": "antiferromagnetic"}, "notes_on_the_results": {"notes": ["The structure was relaxed as a metal's, since r²SCAN leaves it no gap.", "The remaining notes are on the crystal's structure and ground state.", "The ground state's bands, in r²SCAN, touch or overlap only slightly, and that functional can close a real gap."]}, "run_times": {"this_property": ["HSE06 single point with band energies (12 atoms, 4×4×4 k-mesh, bands at 8 k-points, spin-polarised): 3.7 min on 16 vCPUs (AMD EPYC)."]}}